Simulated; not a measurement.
{"reaction": "AlCl2(OiPr) → AlHCl2 + Me2CO", "what": "β-Hydride elimination from OiPr in dichloro(isopropoxo)aluminium, in the gas", "ligands": {"OiPr": "isopropoxo"}, "about": "Each species is calculated as one uncharged molecule in vacuum, in its lowest form found, whatever its form in a real solid, liquid or vapour. Molecules are chosen to fill series, and some have never been made.", "series": ["β-Hydride elimination from OiPr in MCl2(OiPr), in the gas", "β-Hydride elimination from X in AlCl2X, in the gas", "β-Hydride elimination from OiPr in Al(OiPr)Z2, in the gas"], "method": {"program": "The DFT code, in Gaussian basis sets, with all electrons and scalar relativity (X2C).", "structures": "Shapes, conformers and spins were searched with the learned potential OrbMol-v2. The lowest few of each spin were then relaxed in PBE0-D3(BJ), which also gave the harmonic vibrations. That used x2c-TZVPPall on C and H, and the energies' basis on other atoms.", "energies": "Single points on those structures, each with a search for lower electronic states, in x2c-TZVPPall (quadruple zeta from K on) with added diffuse functions, and with no counterpoise correction. Open shells are unrestricted, and so is a singlet where that lowers it. Each species has the spin that is lowest in ωB97M-V, which is the main method. ωB97M(2) is a double hybrid.", "CCSD(T)": "On restricted Hartree–Fock orbitals, in x2c-TZVPPall, plus MP2's change on going to x2c-QZVPPall with added diffuse functions. Hf to Hg instead have cc-pwCVTZ-PP and cc-pwCVQZ-PP, with core potentials. The valence is correlated, with any shells just under it, and the rest is frozen. It isn't extrapolated to a complete basis.", "thermal_terms": "An ideal gas at 1 bar, of rigid rotors with PBE0-D3(BJ)'s unscaled harmonic vibrations. The entropy of modes under about 100 cm⁻¹ is damped by Grimme's formula. Only one conformer counts, so entropies and free energies of floppy molecules are rough. All the methods share these terms, and the spin–orbit shift.", "charges_and_bond_orders": "Intrinsic charges and spin populations come from the DFT code's own form of intrinsic atomic orbitals, and bond orders are Wiberg–Mayer indices in similar orbitals.", "spin_orbit_coupling": "Only degenerate radicals' first-order lowering is counted, from their PBE0 orbitals, or for a free atom from the DFT code's built-in PBE atom."}, "check_against_measurements": "This kind of step is unchecked, as the check had no such case. On 16 measured enthalpies of reductive elimination (of H2, CH4, SiH4 or a halogen, mostly from groups 13 and 14), ωB97M-V is off by a mean of 11 kJ/mol (3.7%), and passes the marks that were set beforehand.", "check_of_the_search": "Of 139 random reactions that were searched again, with 2.5 times the effort and other random starts, 0 of 263 species and 2 of 32 saddles came out over 4 kJ/mol lower. The largest fall in a barrier was 41 kJ/mol (13%). The reaction enthalpies moved by a mean of 0.1 kJ/mol (0.04%). That leaves out 1 whose repeat hadn't ended.", "products_less_reactants": {"enthalpy_at_298_K_kJ_per_mol": {"ωB97M-V": 175.8, "PBE0-D3(BJ)": 177.7, "r²SCAN-D4": 178.3, "ωB97M(2)": 175.2, "CCSD(T)": 180.9}, "agreement": "The 5 values agree on its sign. They span 6 kJ/mol, or 3% of ωB97M-V's.", "its_parts_kJ_per_mol": {"ωB97M-V electronic energy": 195.9, "spin–orbit shift": 0.0, "PBE0-D3(BJ) zero-point energy": -22.5, "heating to 298 K": 2.4}, "PBE0-D3(BJ)_entropy_at_298_K_J_per_mol_K": 178, "ωB97M-V_Gibbs_energy_at_1_bar_kJ_per_mol": {"298 K": 123, "500 K": 85, "700 K": 48}, "D3(BJ)_dispersion's_part_of_PBE0's_value_kJ_per_mol": 11.3}, "barrier": {"path": "One step, in the reactant's spin, in which a hydrogen moves from the ligand's β carbon to the centre, through a four-membered ring. No other mechanism was searched, and one may be faster.", "search": "It's the lowest found in 16 tries with the learned potential OrbMol-v2, refined in PBE0-D3(BJ). Only the potential's own saddle, which lies close by, was followed downhill to both sides.", "check_against_measurements": "This reaction counts as unchecked, as the check had too few cases like it. A check on 9 measured activation energies (of β-hydride elimination from alkyls of B, Al and Ga, and of the decay of SiH4, Si2H6 and GeH4) missed its marks, as only 5 gave a saddle in PBE0. With ωB97M-V added for such saddles, 9 of the same cases give one, and ωB97M-V is off by a mean of 10 kJ/mol (6.3%), and most on Si2H6, whose saddle lies under its products. Its changes between like molecules are 83% off, and too few are clear for a verdict.", "notes": ["In enthalpy the saddle lies below the separate products, so parting those takes more than this barrier."], "from_the_separate_reactants_to_the_saddle_without_tunnelling": {"enthalpy_at_298_K_kJ_per_mol": {"ωB97M-V": 117.5, "PBE0-D3(BJ)": 112.1, "r²SCAN-D4": 103.4, "ωB97M(2)": 121.8, "CCSD(T)": 127.5}, "agreement": "The 5 values agree on its sign. They span 24 kJ/mol, or 21% of ωB97M-V's.", "its_parts_kJ_per_mol": {"ωB97M-V electronic energy": 134.5, "spin–orbit shift": 0.0, "PBE0-D3(BJ) zero-point energy": -16.3, "heating to 298 K": -0.6}, "PBE0-D3(BJ)_entropy_at_298_K_J_per_mol_K": -5, "ωB97M-V_Gibbs_energy_at_1_bar_kJ_per_mol": {"298 K": 119, "500 K": 119, "700 K": 119}, "D3(BJ)_dispersion's_part_of_PBE0's_value_kJ_per_mol": -1.4}, "saddle_in_PBE0-D3(BJ)": {"imaginary_wavenumber_cm⁻¹": 366, "breaking": [{"bond": "C–H", "length_Å": 1.954, "order": 0.17}, {"bond": "Al–O", "length_Å": 1.845, "order": 0.41}], "forming": [{"bond": "Al–H", "length_Å": 1.643, "order": 0.59}], "moving_hydrogen's_intrinsic_charge_e": -0.26, "centre's_intrinsic_charge_e": 0.98, "atoms_Å": "Al 0.000 0.000 0.000; Cl -1.386 1.274 -0.934; Cl 1.953 0.689 0.359; C 0.483 -3.087 0.951; C -0.434 -2.309 0.076; C -1.875 -2.675 0.038; O 0.057 -1.621 -0.880; H 0.665 -4.039 0.437; H 1.437 -2.576 1.065; H 0.036 -3.303 1.919; H -0.639 -0.792 1.290; H -2.263 -2.899 1.029; H -1.945 -3.584 -0.572; H -2.460 -1.896 -0.446"}}, "rates": {"method": "Transition-state theory for this one path, with no tunnelling or recrossing. It's capped where the step or its reverse would outrun the collisions of hard spheres 5 Å across. It's the forward rate alone, in the high-pressure limit, so a small molecule at a reactor's pressure can be far slower, and a surface far faster. The rates aren't checked against measurements, and an error of 10 kJ/mol changes one 8-fold at 300 °C. The methods share their entropies, whose error can be tenfold too, and isn't in the spread.", "200 °C": {"log10_of_the_rate_per_s": {"ωB97M-V": -0.2, "PBE0-D3(BJ)": -0.4, "r²SCAN-D4": -0.5, "ωB97M(2)": -0.6, "CCSD(T)": -1.2}, "spread_across_methods_in_powers_of_ten": 1.1, "in_ωB97M-V": {"set_by": "the products' parting", "ΔH_kJ_per_mol": 175, "log10_of_the_prefactor_of_exp(−ΔH/RT)_per_s": 19.2}}, "300 °C": {"log10_of_the_rate_per_s": {"ωB97M-V": 2.2, "PBE0-D3(BJ)": 2.7, "r²SCAN-D4": 3.0, "ωB97M(2)": 1.9, "CCSD(T)": 1.3}, "spread_across_methods_in_powers_of_ten": 1.7, "in_ωB97M-V": {"set_by": "the saddle", "ΔH_kJ_per_mol": 118, "log10_of_the_prefactor_of_exp(−ΔH/RT)_per_s": 13.0}}, "400 °C": {"log10_of_the_rate_per_s": {"ωB97M-V": 3.9, "PBE0-D3(BJ)": 4.4, "r²SCAN-D4": 5.0, "ωB97M(2)": 3.6, "CCSD(T)": 3.2}, "spread_across_methods_in_powers_of_ten": 1.9, "in_ωB97M-V": {"set_by": "the saddle", "ΔH_kJ_per_mol": 118, "log10_of_the_prefactor_of_exp(−ΔH/RT)_per_s": 13.1}}}, "species": [{"species": "AlCl2(OiPr)", "name": "dichloro(isopropoxo)aluminium", "formula": "C3H7AlCl2O", "spin": "singlet", "starts_relaxed": {"by the learned potential": 32, "by DFT, until clearly higher": 3}, "in_PBE0-D3(BJ)": {"bonds_to_the_centre": [{"ligand": "Cl", "count": 1, "distances_Å": {"Al–Cl": 2.083}, "bond_order": 0.93, "relaxed_force_constant_N_per_m": 265, "ligand's_intrinsic_charge_e": -0.37}, {"ligand": "Cl", "count": 1, "distances_Å": {"Al–Cl": 2.073}, "bond_order": 0.97, "relaxed_force_constant_N_per_m": 278, "ligand's_intrinsic_charge_e": -0.36}, {"ligand": "OiPr", "count": 1, "distances_Å": {"Al–O": 1.663}, "bond_order": 0.83, "relaxed_force_constant_N_per_m": 435, "ligand's_intrinsic_charge_e": -0.45}], "angles_degrees": {"Cl–Al–Cl": [119], "Cl–Al–O": [118, 123]}, "centre's_charge_e": {"intrinsic": 1.18, "Bader": 2.45}, "dipole_moment_D": 2.24, "highest_filled_level_eV": -8.49, "orbital_gap_eV": 7.48, "zero_point_energy_kJ_per_mol": 268.0, "entropy_at_298_K_J_per_mol_K": 407, "strongest_harmonic_infrared_bands_[cm⁻¹,km/mol]": [[612, 195], [723, 50], [1061, 84], [1217, 322], [3125, 53]], "atoms_Å": "Al 0.000 0.000 0.000; Cl 0.658 0.640 -1.869; Cl -2.024 -0.358 0.268; C 2.857 1.315 1.412; C 2.407 -0.123 1.563; C 3.206 -1.071 0.691; O 1.025 -0.241 1.287; H 2.256 1.973 2.041; H 3.903 1.426 1.702; H 2.758 1.639 0.372; H 2.529 -0.422 2.610; H 4.264 -1.043 0.958; H 2.849 -2.095 0.812; H 3.114 -0.789 -0.362"}}, {"species": "AlHCl2", "name": "dichlorohydridoaluminium", "formula": "HAlCl2", "spin": "singlet", "starts_relaxed": {"by the learned potential": 16, "by DFT, until clearly higher": 3}, "in_PBE0-D3(BJ)": {"bonds_to_the_centre": [{"ligand": "H", "count": 1, "distances_Å": {"Al–H": 1.561}, "bond_order": 0.88, "relaxed_force_constant_N_per_m": 231, "ligand's_intrinsic_charge_e": -0.23}, {"ligand": "Cl", "count": 2, "distances_Å": {"Al–Cl": 2.081}, "bond_order": 0.97, "relaxed_force_constant_N_per_m": 269, "ligand's_intrinsic_charge_e": -0.36}], "angles_degrees": {"Cl–Al–Cl": [118], "Cl–Al–H": [121]}, "centre's_charge_e": {"intrinsic": 0.96, "Bader": 2.33}, "dipole_moment_D": 1.05, "highest_filled_level_eV": -9.34, "orbital_gap_eV": 7.85, "zero_point_energy_kJ_per_mol": 25.9, "entropy_at_298_K_J_per_mol_K": 289, "strongest_harmonic_infrared_bands_[cm⁻¹,km/mol]": [[450, 102], [481, 42], [583, 36], [655, 290], [2009, 100]], "atoms_Å": "Al 0.000 0.000 0.000; H 0.319 0.929 -1.214; Cl 1.432 -0.376 1.463; Cl -1.868 -0.896 0.199"}}, {"species": "Me2CO", "name": "acetone", "formula": "C3H6O", "smiles": "CC(C)=O", "spin": "singlet"}], "run_times": ["search over shapes, conformers and spins, with the learned potential OrbMol-v2, 3 runs (4 to 14 atoms): 17 to 74 s each on 4 vCPUs (AMD EPYC, Intel Xeon).", "PBE0-D3(BJ) relaxations and vibrations, in the DFT code (14 atoms): 190 s on 8 vCPUs (AMD EPYC).", "single points in four functionals, with PBE0's charges and bond orders, in the DFT code, 2 runs (14 atoms): 69 to 72 s each on 8 vCPUs (AMD EPYC).", "PBE0-D3(BJ) relaxations and vibrations, in the DFT code, 2 runs (4 to 10 atoms): 15 to 48 s each on 4 vCPUs (AMD EPYC).", "single points in four functionals, with PBE0's charges and bond orders, in the DFT code, 2 runs (4 to 10 atoms): 25 to 29 s each on 4 vCPUs (AMD EPYC).", "CCSD(T) in a triple-zeta basis, and MP2 in a quadruple-zeta one, in the DFT code, 2 runs (14 atoms): 82 to 94 s each on 16 vCPUs (AMD EPYC).", "CCSD(T) in a triple-zeta basis, and MP2 in a quadruple-zeta one, in the DFT code (4 atoms): 13 s on 4 vCPUs (AMD EPYC).", "CCSD(T) in a triple-zeta basis, and MP2 in a quadruple-zeta one, in the DFT code (10 atoms): 11 s on 8 vCPUs (AMD EPYC).", "search for the saddle point, with the learned potential OrbMol-v2 (14 atoms): 141 s on 4 vCPUs (AMD EPYC).", "PBE0-D3(BJ) saddle search and vibrations, in the DFT code (14 atoms): 94 s on 8 vCPUs (AMD EPYC)."]}